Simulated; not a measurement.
{"formula": "Fr2Cu2Cl5", "space_group": "Imma", "property": "Bader charges", "method": {"name": "r²SCAN+rVV10, with Bader's analysis of the density", "program": "our DFT code", "known_error": "In our tests on over 100 crystals, our DFT code's and VASP's mean charges of an element differed by 0.01 e in the median, and by about 0.3 e at most, in perchlorates, where our DFT code's match a calculation with all the electrons."}, "notes": ["A Bader charge is not an oxidation state: in a salt it's usually smaller, and in an alloy it also counts how the atoms share the space.", "Our own script averages the atoms' charges, and gives any maximum of the density on a bond between two like atoms of a non-metal or metalloid to those atoms.", "Electrons between the atoms, as in an electride, count as an atom's unless the density has a maximum there.", "The values leave out spin–orbit coupling.", "The remaining notes are on the crystal's structure and ground state.", "Nearly all the compounds of Fr from which the hull is built are copies of like elements' compounds, so a missing competing phase is likelier than usual.", "r²SCAN binds monovalent Cu in halides too weakly against divalent Cu and the metal, by 0.3 to 0.5 eV for each Cu atom in our tests against measurement. So it makes the real CuCl, CuBr and CuI unstable, and halides with less Cu too stable.", "Without a U, r²SCAN+rVV10 can turn an insulating oxide or halide with moments into a metal.", "r²SCAN+rVV10 can give a metal moments that are too large, or that the real one lacks, and can choose the wrong order."], "caution": "The crystal's structure or ground state is in some doubt; see the notes after the results.", "structure": {"cell": {"a": 6.976, "b": 21.104, "c": 6.934}, "sites": [["Fr", "8h", 0, 0.1218, 0.4701], ["Cu", "4a", 0, 0, 0], ["Cu", "4e", 0, 0.25, 0.0272], ["Cl", "4c", 0.25, 0.25, 0.25], ["Cl", "8g", 0.25, 0.503, 0.25], ["Cl", "8h", 0, 0.1485, 0.9523]], "relaxed_in": "r²SCAN+rVV10", "starting_structure": "a guess, made by putting other elements into another crystal's structure, with its cell estimated from like compounds, by learned potentials and a fit to DFT's volumes"}, "values": {"mean_charges_e": {"Fr": 0.87, "Cu": 0.83, "Cl": -0.68}, "mean_basin_volumes_Å3": {"Fr": 38.2, "Cu": 14.4, "Cl": 28.7}}, "ground_state": {"method": "r²SCAN+rVV10", "program": "our DFT code", "energy_above_hull_meV_per_atom": 37, "magnetic_order": "ferromagnetic", "kind_of_order_is_decided_in_this_method": false}, "notes_on_the_results": {"notes": ["The basins leave out 2% of the cell, where the density is under 0.001 electrons per bohr³.", "The remaining notes are on the crystal's structure and ground state.", "The magnetic order is undecided, since the lowest states are too close to rank with confidence."]}, "run_times": {"this_property": ["Our DFT code, r²SCAN+rVV10 single point with Bader charges (18 atoms, 256 k-points, spin-polarised): 3.7 min on 16 vCPUs (Intel Xeon)."]}}